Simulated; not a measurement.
{"formula": "CaZrO3", "space_group": "R3c", "property": "phonon spectrum", "method": {"name": "harmonic phonons by finite displacements in r²SCAN", "program": "The DFT code for the forces and phonopy 4.13 for the interpolation, with our own scripts for the force constants and sums", "known_error": "In our tests of r²SCAN on insulators without moments, the highest optical frequency at Γ, without any longitudinal shift, was typically 1.3% from the measured one (91 crystals) and the entropy at 298 K 1.2% (62), with nine in ten within about 6 and 4%, but one soft polar mode was 30% too low."}, "notes": ["The force constants are from frozen waves at 4 distinct wavevectors, on a superlattice that is at least 11 Å across.", "The LO–TO splitting is from Born charges and ε∞ found by perturbation theory with r²SCAN.", "The sums over the modes are given whether or not the crystal survives to each temperature, and leave out anharmonicity and thermal expansion.", "An instability between the calculated wavevectors could be missed, as could a weak one to a uniform strain.", "The Debye temperature is that of a Debye spectrum with the same mean frequency, and can lie far from the usual one, which rests on the sound waves.", "The dispersion's lines are in the reciprocal axes of the conventional cell, and run from Γ up to the wave that doubles the primitive cell. A point with * is interpolated, which is least sure for the lowest branches, and can make a real mode imaginary. At ζ = 0 the longitudinal modes have their shift for that direction.", "Wavevectors q are in the reciprocal axes of the conventional cell.", "The remaining notes are on the crystal's structure and ground state.", "The gap in r²SCAN is typically 20 to 30% too narrow, by our tests."], "structure": {"cell": {"a": 5.653, "c": 14.361}, "sites": [["Ca", "6a", 0, 0, 0], ["Zr", "6a", 0, 0, 0.2253], ["O", "18b", 0.075, 0.3481, 0.2942]], "relaxed_in": "r²SCAN", "starting_structure": "a calculated one from the Open Quantum Materials Database"}, "values": {"has_imaginary_modes": false, "highest_frequency_cm-1": 769, "optical_frequencies_at_gamma_cm-1": [179, 190, 190, 201, 217, 217, 238, 238, 250, 250, 250, 292, 298, 298, 326, 326, 332, 343, 425, 425, 430, 504, 508, 508, 544, 544, 769], "frequencies_at_zone_boundary_cm-1": {"q = (0, 1/2, 1)": [101, 113, 135, 136, 154, 177, 177, 203, 204, 229, 241, 253, 268, 272, 289, 292, 324, 350, 366, 370, 394, 394, 443, 478, 478, 494, 508, 559, 719, 745], "q = (1/2, 0, 1/2)": [103, 103, 130, 130, 162, 162, 210, 210, 226, 226, 253, 253, 276, 276, 292, 292, 326, 326, 350, 350, 387, 387, 452, 452, 519, 519, 543, 543, 741, 741], "q = (0, 0, 3/2)": [130, 130, 130, 130, 142, 142, 234, 234, 244, 244, 244, 244, 287, 287, 287, 287, 313, 313, 383, 383, 383, 383, 448, 448, 522, 522, 522, 522, 741, 741]}, "dispersion_cm-1": {"(ζ, 0, 0)": {"ζ = 0": [0, 0, 0, 179, 190, 196, 201, 217, 217, 238, 245, 250, 250, 272, 292, 298, 301, 326, 332, 343, 421, 425, 430, 449, 504, 508, 544, 544, 724, 769], "ζ = 3/4*": [95, 113, 135, 150, 150, 174, 202, 214, 218, 229, 238, 268, 269, 281, 297, 301, 318, 338, 348, 353, 392, 400, 449, 458, 490, 524, 530, 542, 729, 747], "ζ = 3/2": [101, 113, 135, 136, 154, 177, 177, 203, 204, 229, 241, 253, 268, 272, 289, 292, 324, 350, 366, 370, 394, 394, 443, 478, 478, 494, 508, 559, 719, 745]}, "(ζ, ζ, 0)": {"ζ = 0": [0, 0, 0, 179, 190, 196, 201, 217, 217, 238, 245, 250, 250, 272, 292, 298, 301, 326, 332, 343, 421, 425, 430, 449, 504, 508, 544, 544, 724, 769], "ζ = 1/3*": [111, 112, 130, 135, 146, 158, 178, 202, 230, 240, 248, 252, 274, 279, 297, 302, 316, 349, 353, 361, 381, 383, 446, 455, 492, 508, 536, 551, 736, 738], "ζ = 1/2": [101, 113, 135, 136, 154, 177, 177, 203, 204, 229, 241, 253, 268, 272, 289, 292, 324, 350, 366, 370, 394, 394, 443, 478, 478, 494, 508, 559, 719, 745]}, "(0, 0, ζ)": {"ζ = 0": [0, 0, 0, 179, 190, 190, 212, 217, 217, 238, 238, 250, 250, 292, 298, 298, 326, 326, 328, 343, 401, 425, 425, 430, 508, 508, 544, 544, 713, 769], "ζ = 3/4*": [73, 73, 117, 161, 166, 166, 201, 236, 236, 249, 249, 257, 257, 272, 299, 299, 315, 332, 339, 339, 416, 416, 426, 442, 507, 507, 541, 541, 720, 762], "ζ = 3/2": [130, 130, 130, 130, 142, 142, 234, 234, 244, 244, 244, 244, 287, 287, 287, 287, 313, 313, 383, 383, 383, 383, 448, 448, 522, 522, 522, 522, 741, 741]}}, "density_of_states": {"bin_width_cm-1": 40, "percent_of_modes": [0, 1, 5, 10, 7, 12, 10, 11, 9, 7, 2, 6, 7, 7, 0, 0, 0, 0, 6, 0]}, "mean_frequency_cm-1": 330, "mean_frequency_by_element_cm-1": {"Ca": 219, "Zr": 231, "O": 401}, "debye_temperature_of_the_mean_frequency_K": 634, "widest_gap_cm-1": 154, "branch_groups": [{"branches": 28, "range_cm-1": [0, 559], "kinetic_energy_percent": {"O": 58, "Ca": 21, "Zr": 21}}, {"branches": 2, "range_cm-1": [713, 769], "kinetic_energy_percent": {"O": 94}}], "zero_point_energy_meV_per_atom": 61.4, "vibrational_free_energy_meV_per_atom": {"50 K": 61, "100 K": 60, "200 K": 52, "298 K": 35, "600 K": -52, "1000 K": -224}, "vibrational_entropy_J_per_K_mol_atoms": {"50 K": 0.8, "100 K": 4.0, "200 K": 12.3, "298 K": 19.6, "600 K": 34.9, "1000 K": 47.1}, "isochoric_heat_capacity_J_per_K_mol_atoms": {"50 K": 2.2, "100 K": 7.9, "200 K": 16.1, "298 K": 19.9, "600 K": 23.4, "1000 K": 24.4}, "isochoric_specific_heat_at_298_K_J_per_g_K": 0.554, "mean_on_site_force_constant_N_per_m": {"Ca": 130, "Zr": 365, "O": 177}, "rms_displacement_along_one_axis_at_298_K_Å": {"Ca": 0.08, "Zr": 0.059, "O": 0.081}, "rms_displacement_along_one_axis_at_0_K_Å": {"Ca": 0.047, "Zr": 0.032, "O": 0.057}, "rms_displacement_by_axis_at_298_K_Å": {"Ca": {"c": 0.088, "perpendicular to c": 0.077}, "Zr": {"c": 0.061, "perpendicular to c": 0.058}, "O": {"c": 0.086, "perpendicular to c": 0.079}}}, "measured": ["Measured on CaZrO3 (Pnma): heat capacity 23.88 cal/(mol K), or 19.98 J/(K·mol of atoms) (298 K).", "Measured on CaZrO3 (Pnma): heat capacity 99.2 J/(mol K) (300 K).", "Measured on CaZrO3 (perovskite, Pnma): standard entropy 100.08 J/(mol K) (298.15 K).", "Measured on CaZrO3 (orthorhombic, Pnma): standard entropy 100 J/(mol K).", "Measured on CaZrO3 (Pnma): standard entropy 100.08 J/(mol K), or 20.016 J/(K·mol of atoms) (298 K)."], "ground_state": {"method": "r²SCAN", "program": "dft", "energy_above_hull_meV_per_atom": 12, "magnetic_order": "none"}, "notes_on_the_results": {"notes": ["The optical frequencies at Γ are without the shift of the longitudinal modes, which takes none above the highest.", "The zone's boundary is listed only where a wave doubles the cell. The softest mode there has 47% of its kinetic energy on Zr, 28% on O and 26% on Ca. O moves furthest.", "The remaining notes are on the crystal's structure and ground state.", "The crystal lies 12 meV per atom above another structure of this formula, a measured one (COD 1532747) in space group Pnma."]}, "run_times": {"this_property": ["r²SCAN single point, 46 runs: from 10 s (10 atoms, 4×4×4 k-mesh) to 22 s (20 atoms, 32 k-points) on 4 vCPUs (AMD EPYC), summing to 14 min.", "r²SCAN DFPT permittivity and Born charges with their ground state (10 atoms, 4×4×4 k-mesh, further k-points of its own for the field's response): 13 s on 4 vCPUs (AMD EPYC).", "phonopy, phonon spectrum and thermal properties from given force constants (10 atoms): 3 s on 4 vCPUs (Intel Xeon).", "phonopy, phonon density of states from given force constants (10 atoms): 2 s on 4 vCPUs (Intel Xeon).", "phonopy, phonon dispersion from given force constants (10 atoms): 1 s on 4 vCPUs (Intel Xeon).", "Together these used 56 vCPU-minutes."]}}